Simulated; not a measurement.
{"formula": "Li3TlMg4F12", "space_group": "Im-3", "property": "relaxed structure and formation energy", "method": {"name": "r²SCAN", "program": "dft", "known_error": "On oxides and halides in our tests, it missed measured formation enthalpies by 0.07 eV per atom and volumes by 1% on average. Its competing phases and elements may have used any of our builds. Put on one zero, their energies agreed within 0.13 meV per atom in nine of ten, but about one magnetic run in fifty ended in another state."}, "notes": ["A learned potential took the relaxation's first steps, and DFT finished it. No distortion of lower symmetry was looked for, except any that an order of spins or orbitals brings, so the crystal may be unstable against one.", "The values with spin–orbit coupling rest on a further run, with no atom moved. All the others leave it out.", "The hull is built from a list of measured and predicted phases of these elements, in the same method. Most of those were relaxed by a learned potential and then loosely by DFT, which in a few left the potential's cell as it was.", "Without spin–orbit coupling, which lowers free atoms of Tl, Pb, Bi and Po, the cohesive energy is too high.", "The formation energy is relative to bcc Li, hcp Tl, hcp Mg and F₂ molecules.", "Our list of phases has no other structure of this formula, so none was compared.", "Without spin–orbit coupling, the gap in r²SCAN of a halide of Tl or Pb is typically about 10% too narrow.", "With spin–orbit coupling a gap in r²SCAN is usually too narrow, so it needn't be nearer the real one than the gap without."], "structure": {"cell": {"a": 7.569}, "sites": [["Li", "6b", 0, 0.5, 0.5], ["Tl", "2a", 0, 0, 0], ["Mg", "8c", 0.25, 0.25, 0.25], ["F", "24g", 0, 0.1872, 0.3132]], "relaxed_in": "r²SCAN", "before_relaxation": {"source": "a calculated one from the Alexandria database", "space_group": "Im-3", "cell": {"a": 7.684}, "sites": [["Li", "6b", 0, 0.5, 0.5], ["Tl", "2a", 0, 0, 0], ["Mg", "8c", 0.25, 0.25, 0.25], ["F", "24g", 0, 0.1877, 0.3125]]}}, "values": {"formation_energy_eV_per_atom": -3.389, "energy_above_hull_meV_per_atom": 55, "cohesive_energy_eV_per_atom": 4.6, "band_gap_eV": 6.13, "gap_is_direct": false, "least_direct_gap_eV": 6.23, "density_g_per_cm3": 4.22, "volume_Å3_per_atom": 10.84, "magnetic_order": "none", "formation_energy_with_spin_orbit_eV_per_atom": -3.38, "band_gap_with_spin_orbit_eV": 5.69, "least_direct_gap_with_spin_orbit_eV": 5.77, "dimensions_of_bonding": 3, "is_polar": false, "nearest_neighbours_Å": {"Li–F": 2.0, "Mg–F": 2.01, "Tl–F": 2.76}, "neighbours": {"Li": "4 F at 2.00 Å [LiF₄ square]", "Tl": "12 F at 2.76 Å [TlF₁₂ icosahedron]", "Mg": "6 F at 2.01 Å [MgF₆ octahedron, angles 87 to 93°]", "F": "1 Li at 2.00 Å, 2 Mg at 2.01 Å and 1 Tl at 2.76 Å"}, "shortest_distances_of_other_pairs_Å": {"Li–Mg": 3.28, "Tl–Mg": 3.28, "Li–Li": 3.78, "Li–Tl": 3.78, "Mg–Mg": 3.78}, "lowest_mixture_of_other_formulas": [{"formula": "MgF2", "space_group": "P4_2/mnm", "share_of_atoms": 0.45, "formation_energy_eV_per_atom": -3.835, "structure_is_from": "the Materials Project"}, {"formula": "LiF", "space_group": "Fm-3m", "share_of_atoms": 0.3, "formation_energy_eV_per_atom": -3.171, "structure_is_from": "the Materials Project"}, {"formula": "TlMgF3", "space_group": "Pm-3m", "share_of_atoms": 0.25, "formation_energy_eV_per_atom": -3.069, "structure_is_from": "the Materials Project"}], "energy_above_that_mixture_meV_per_atom": 55}, "notes_on_the_results": {"notes": ["Through its 4 F, Li shares edges with 2 Tl, and corners with 8 Mg. Through its 12 F, Tl shares faces with 8 Mg, and edges with 6 Li. Through its 6 F, Mg shares faces with 2 Tl, and corners with 6 Li and 6 Mg (Mg–F–Mg 141°).", "No moments survive from a start with parallel spins.", "The band gap is indirect, from P to N. The least direct gap lies at N."]}, "run_times": {"relaxation_and_ground_state": ["The learned potential PET-MAD, first guess at the structure, which DFT may not use (20 atoms): 13 s on 4 vCPUs (AMD EPYC).", "r²SCAN single point, 3 runs (20 atoms): from 8 s (3×3×3 k-mesh) to 15 s (6×6×6 k-mesh) on 4 vCPUs (Intel Xeon), summing to 38 s.", "r²SCAN relaxation (20 atoms, 4×4×4 k-mesh, 5 steps): 28 s on 4 vCPUs (Intel Xeon).", "r²SCAN single point with band energies, 2 runs (20 atoms, 4×4×4 k-mesh): 11 s (bands at 8 k-points) and 22 s (bands at 24 k-points) on 4 vCPUs (Intel Xeon).", "r²SCAN+SOC single point with band energies, 2 runs (20 atoms, 3×3×3 k-mesh): 7 s (with a search for the band edges over many further k-points) and 10 s (bands at 8 k-points) on 16 vCPUs (Intel Xeon).", "Together these used 12 vCPU-minutes."]}}